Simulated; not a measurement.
{"formula": "BiCdS2Br", "space_group": "C2/m", "property": "large polarons", "method": {"name": "r²SCAN, by Fröhlich's model and Feynman's solution of it, from the band masses, the Born charges and the vibrations at Γ", "program": "dft", "known_error": "In our tests on six simple semiconductors and halides, the electrons' coupling lay within 20% of the value that follows from measurements in five (listed by Devreese, arXiv:cond-mat/0004497) and was half of it in CuCl (whose measured phonon we took from memory), and holes, edges of d or f bands and compounds of Pb, Bi or Po weren't tested."}, "notes": ["Spin–orbit coupling is left out. Where an edge is made of the levels of Bi or Br, other than s levels, it can change that carrier's mass severalfold, and the other values change with the mass.", "Masses are in electron masses, at the polar phonons' energy from each band edge, and α is the Fröhlich coupling. The model leaves out short-range forces, which can trap a carrier whatever its α.", "Here k is in the reciprocal vectors of the cell that is given.", "The remaining notes are on the crystal's structure and ground state.", "Without spin–orbit coupling, the gap in r²SCAN of a compound of Pb, Bi or Po can be far wider than the real one, as it is in PbTe and Bi₂Te₃.", "With spin–orbit coupling a gap in r²SCAN is usually too narrow, so it needn't be nearer the real one than the gap without."], "values": {"electron_frohlich_coupling": 1.93, "electron_polaron_binding_meV": 45, "electron_polaron_mass_m_e": null, "hole_frohlich_coupling": 2.58, "hole_polaron_binding_meV": 61, "hole_polaron_mass_m_e": 1.7, "mean_longitudinal_polar_phonon_meV": 23}, "structure": {"cell": {"a": 13.073, "b": 4.03, "c": 9.656, "beta": 91.58}, "sites": [["Bi", "4i", 0.283, 0, 0.1941], ["Cd", "2a", 0, 0, 0], ["Cd", "2c", 0, 0, 0.5], ["S", "4i", 0.0812, 0, 0.7564], ["S", "4i", 0.3563, 0, 0.9464], ["Br", "4i", 0.3625, 0, 0.57]], "relaxed_in": "r²SCAN", "starting_structure": "a measured one from the Crystallography Open Database"}, "ground_state": {"method": "r²SCAN", "program": "dft", "energy_above_hull_meV_per_atom": 0, "magnetic_order": "none"}, "notes_on_the_results": {"notes": ["ε∞ is 7.38 and ε₀ is 31.5, and 1/ε∞ − 1/ε₀, as a mean over directions, is 0.101. The longitudinal polar modes that screen most lie between 10 and 36 meV. One mean stands for them only roughly.", "Electrons, at the zone-boundary point k = (1, 0, 0): the conductivity mass is 0.39, and α uses ⟨√m⟩² = 0.58. Summed over the polar modes, α is 1.93, and with a mean phonon of 23 meV the length √(ħ/2mω) is 16.9 Å. The polaron is bound by 45.5 meV, and its mass is 0.66. With the band's anisotropy, the coupling adds to the polaron's mass, to first order, as α = 2.71 would in a round band. By direction and band, the masses run from about 0.20 to 6.4 or more, so one mass stands for them only roughly. The conductivity mass and the polaron's mass are unsure, since they depend on how the band is interpolated and averaged between the calculated directions. So the polaron's mass counts as no value.", "Holes, at the zone-boundary point k = (1, 0, 0): the conductivity mass is 1.0, and α uses ⟨√m⟩² = 1.0. Summed over the polar modes, α is 2.58, and with a mean phonon of 23 meV the length √(ħ/2mω) is 12.7 Å. The polaron is bound by 61.0 meV, and its mass is 1.7.", "Each band within 0.12 eV of an edge is calculated out to 0.4 Å⁻¹ from it, and interpolated smoothly between the calculated directions. The conductivity mass is from the carriers' mean squared speed in those bands, by Boltzmann's weights. Their kT is set to two fifths of the phonons' energy, so that a parabolic band's current would be carried at that energy.", "For the coupling and the range of masses, a band is taken as a parabola in each direction, which understates α and the polaron's mass where it flattens further out. Where it doesn't reach the phonons' energy, the parabola is fitted where it comes nearest to that, and is rough. In the coupling, a split-off band counts by its Boltzmann factor at 300 K, or is left out if it's over 0.04 eV away and flat in some direction. A polaron's mass is the conductivity mass times the factor that Feynman's whole solution gives for the ellipsoid that best fits its band."]}, "run_times": {"this_property": ["r²SCAN DFPT Γ-point phonons, permittivity and Born charges with their ground state (10 atoms, 60 k-points, further k-points of its own for the field's response): 53 s on 16 vCPUs (AMD EPYC).", "r²SCAN single point with band energies (10 atoms, 40 k-points, bands at 105 k-points): 8 s on 16 vCPUs (AMD EPYC).", "Together these used 16 vCPU-minutes."]}}